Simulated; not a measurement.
{"property": "adsorption energy", "adsorbate": "Htfac", "adsorbate_name": "trifluoroacetylacetone (enol)", "adsorbate_formula": "C5H5F3O2", "surface": "bare Ir(111)", "series": ["Adsorption of the β-diketones on bare Ir(111), changing the end groups", "Adsorption of Htfac on the close-packed faces of bare metals, changing the metal"], "definition": "The energy of the slab with one adsorbate, less those of the relaxed clean slab and the free adsorbate, so that a negative one means binding. It has no zero-point, thermal or spin–orbit term.", "method": "Plane-wave PAW DFT, with a dipole correction and Gaussian smearing of 0.2 eV, extrapolated to none. r²SCAN+rVV10 relaxed the slabs at a cutoff of 570 eV with a shifted 2×2 mesh, and their energies are single points with a shifted 3×3 mesh. rev-vdW-DF2 and vdW-DF2 each relaxed the lowest structure and its references again, with no search of its own (so a looser form may be lower in it) and with the slab scaled to its own lattice, at 510 eV (570 for vdW-DF2). The free adsorbate is in a box, at Γ with 0.01 eV of smearing, relaxed from a conformer that the learned potential OrbMol chose. The DFT code's cutoffs are the middle of a smooth edge, and its single points have its search for lower electronic states. The slab's runs have no spin.", "slab": "The slab was cut from the bulk crystal, with 4 atomic layers. The lowest 2 are held at the bulk's places. Its cell has 64 Ir, and one adsorbate on one side, which is 0.98 per nm².", "search": "The learned potential PET-MAD with D3 and another learned potential proposed poses from 240 starts and 48 further moves. DFT took a few steps in 10 trials, and went on to relax 3. The search was for the whole molecule, and didn't look for its reactions, whose products may lie much lower. Starts were put in contact, so a barrier may lie between the gas and a structure here.", "known_errors": "Against 16 measured energies of NH₃ and small organic molecules on Cu, Ag, Au and Pt, r²SCAN+rVV10 failed our check. It missed them by 0.22 eV on average (31% of their mean), always binding too strongly, and changes between like cases by 0.22 eV (42%). The other methods' errors in the energies were 11% in rev-vdW-DF2, 34% in vdW-DF2 and 55% in RPBE (4 cases). None of those adsorbates had F. Against the RPA on its own structures, on Cu, Ru, Mo and TiN, r²SCAN+rVV10 bound molecules more strongly by 0.42 eV on average (44%, in 38 cases), and atoms and radicals by 0.45 eV (12%, in 17). rev-vdW-DF2 did so by 21% and 13%. In 70 random cases, two searches that were at least as thorough as this one differed by over 0.05 eV in five (by up to 1.2 eV, or about 50%), and in a sixth only one of them found a minimum with the molecule whole. So a lower structure is missed in a few per cent or more. In 25 cases, 1.3 to 2 times the area moved the energy by 0.02 eV on average (1%), and 0.19 at most. On ten metallic faces two more held layers moved CO's and O's energies by 0.06 eV on average (2%), and by 0.13 at most. ", "adsorption_energy_eV": {"r²SCAN+rVV10": -1.96, "rev-vdW-DF2": -1.54}, "log10_of_the_desorption_rate_per_s": {"about": "Only an estimate, which takes the binding energy for the barrier. Its prefactor of 1e16 per second is assumed, and could be off by two or three powers of ten. Each 0.1 eV of error in the energy is about another, and r²SCAN+rVV10 mostly binds too strongly, so the true rate is probably higher, and may lie outside the range. A reaction may come first.", "150 °C": {"r²SCAN+rVV10": -7, "range_over_the_functionals": [-7, 8]}, "300 °C": {"r²SCAN+rVV10": -1, "range_over_the_functionals": [-1, 10]}}, "in_r²SCAN+rVV10": {"geometry": {"about": "A bond here is a distance within 0.4 Å of the sum of two covalent radii, or 0.3 Å with H.", "binding": "2 of its C are each bonded to 1 Ir of the surface; 1 of its O is bonded to 1 Ir of the surface.", "bonds_to_the_surface": {"adsorbate C (which had bonds to 2 C and 1 O) to surface Ir": {"ang": [2.12], "bond_index_ICOBI": [0.6]}, "adsorbate C (which had bonds to 2 C and 1 H) to surface Ir": {"ang": [2.16], "bond_index_ICOBI": [0.5]}, "adsorbate O (which had bonds to 1 C and 1 H) to surface Ir": {"ang": [2.12], "bond_index_ICOBI": [0.32]}}, "height_of_its_lowest_C_over_the_outermost_Ir_ang": 2.03, "its_most_changed_bonds_free_and_adsorbed_ang": {"C–C": [[1.361, 1.512], [1.441, 1.472], [1.515, 1.526], [1.497, 1.493]], "C–O": [[1.307, 1.446], [1.247, 1.249]], "O–H": [[1.032, 1.082]]}, "largest_move_in_the_slab_but_for_H_ang": {"Ir": 0.12}, "shortest_distance_to_its_periodic_images_ang": 4.28}, "parts_of_the_energy_eV": {"straining_the_slab": 0.19, "straining_the_adsorbate": 2.68, "between_its_periodic_images_without_the_slab": -0.03, "joining_the_two_in_those_shapes": -4.8}, "rVV10's_term_within_the_whole_eV": -0.8, "bader_charges_e": {"net_on_the_adsorbate's_atoms": -0.42, "at_its_closest_bonds_before_and_after": {"adsorbate C (which had bonds to 2 C and 1 O)": [0.7, 0.39], "adsorbate C (which had bonds to 2 C and 1 H)": [-0.02, -0.13], "adsorbate O (which had bonds to 1 C and 1 H)": [-1.17, -1.07], "surface Ir": [-0.07, 0.05]}}, "dipole_of_the_free_adsorbate_debye": 3.36, "work_function_clean_and_covered_eV": [5.63, 5.32], "d_band_centre_of_the_clean_site_from_the_fermi_level_eV": {"Ir": -2.32}, "other_relaxed_structures": [{"binding": "2 of its O are each bonded to 1 Ir of the surface; 3 of its C are each bonded to 1 Ir of the surface. Within the adsorbate 1 O–H bond opened and 1 O–H bond formed.", "closest_bonds": ["adsorbate O (which had bonds to 1 C and 1 H) to surface Ir, 2.04 Å", "adsorbate C (which had bonds to 2 C and 1 O) to surface Ir, 2.15 Å"], "energy_from_the_same_zero_eV": -1.96}], "structure": {"about": "In Å, from the slab's nearest atom, with z along the outward normal.", "cell_ang": [[10.844, 0.0, 0.0], [-5.422, 9.391, 0.0], [0.0, 0.0, 28.0]], "adsorbate": ["C -1.88 -3.90 3.28", "C -2.00 -2.50 2.77", "O -3.04 -1.85 3.03", "C -0.89 -1.91 2.02", "C -0.81 -0.40 1.92", "O -2.16 0.12 1.95", "C -0.05 0.25 3.07", "F -0.63 -0.07 4.25", "F 1.22 -0.19 3.13", "F -0.03 1.59 2.99", "H -2.82 -4.43 3.14", "H -1.07 -4.44 2.80", "H -1.69 -3.84 4.36", "H 0.07 -2.36 2.29", "H -2.73 -0.63 2.49"], "nearest_atoms_of_the_slab": ["Ir 0.00 0.00 0.00", "Ir -2.71 0.03 -0.09", "Ir -1.31 -2.40 -0.04", "Ir 1.42 -2.37 -0.14", "Ir 0.03 -4.72 -0.13", "Ir -1.33 2.39 -0.14", "Ir -2.70 -4.71 -0.13", "Ir -4.07 -2.36 -0.12", "Ir 1.37 2.34 -0.12", "Ir 2.73 0.00 -0.12", "Ir -4.06 2.36 -0.13", "Ir -5.43 0.00 -0.12"]}}, "as_the_other_functionals_relaxed_it": {"rev-vdW-DF2": {"lattice_longer_by_percent": 0.6, "bond_from_its_C_to_Ir_ang": 2.13}, "vdW-DF2": {"lattice_longer_by_percent": 4.0, "bond_from_its_C_to_Ir_ang": 2.19}}, "orbital_levels_from_the_vacuum_eV": {"about": "An empty level within 1.2 eV of the vacuum is left out.", "r²SCAN+rVV10": {"free_adsorbate": {"highest_filled": -6.91, "lowest_empty": -2.94}}}, "runs_below": "They are those on the slab with its adsorbate, and any that ran out of memory. The references' had like inputs, and are left out with their warnings. The first steps were stopped after six on purpose, which the DFT code can call a failure.", "run_times": ["relaxations with a learned potential, and not DFT (79 atoms): 46 s on one shared H100.", "search for poses with the learned potential PET-MAD-S 1.6.0 and D3 (79 atoms): 1,168 s on 16 vCPUs (AMD EPYC).", "r²SCAN+rVV10 first steps from several poses in the DFT code, 3 runs (79 atoms): 393 to 1,438 s each on 8 vCPUs (AMD EPYC, Intel Xeon).", "r²SCAN+rVV10 relaxation, 3 runs (79 atoms): 164 to 425 s each on 8 vCPUs (AMD EPYC, Intel Xeon).", "r²SCAN+rVV10 single point, 2 runs (79 atoms): 510 to 1,573 s each on 8 vCPUs (AMD EPYC, Intel Xeon).", "rev-vdW-DF2 relaxation (79 atoms): 235 s on 8 vCPUs (Intel Xeon).", "rev-vdW-DF2 single point (79 atoms): 114 s on 8 vCPUs (AMD EPYC).", "vdW-DF2 relaxation (79 atoms): 1,323 s on 8 vCPUs (Intel Xeon).", "vdW-DF2 single point (79 atoms): 116 s on 8 vCPUs (AMD EPYC)."]}